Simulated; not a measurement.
{"formula": "Na4BeAlSi4O12Cl", "space_group": "I-4", "property": "Seebeck coefficient against doping and temperature", "of": {"carriers": "holes"}, "method": {"name": "Boltzmann equation at a constant relaxation time, on r²SCAN's bands with spin–orbit coupling", "program": "The DFT code and BoltzTraP2 26.3.1", "known_error": "In our only tests with gaps over 1 eV in r²SCAN, on three oxides and TiCoSb, whose gaps reach 2.2 eV, it fell short of all 14 measured coefficients, typically by a third."}, "notes": ["BoltzTraP2 interpolated the bands from 68 k-points that symmetry leaves distinct, and misses further points near the edges by about 1 meV.", "Each mass is that of one parabolic band with as many holes and the same conductivity or Seebeck coefficient.", "The values without an axis are for grains of all orientations side by side.", "While one sign of carrier conducts, the coefficient depends on how the relaxation time changes with energy, and not on its length. The second set of values has scattering in proportion to the density of states, which in doped crystals missed measurements by more, nearly always falling short, and sometimes had the wrong sign.", "Doping only moves the Fermi level in the static crystal's bands, which is crude at 10²¹ per cm³. Phonon drag and polarons are left out, and whether the crystal can be so doped or so heated isn't calculated.", "The remaining notes are on the crystal's structure and ground state.", "The gap in r²SCAN is typically 20 to 30% too narrow, by our tests."], "caution": "Some of these results are doubtful; see the notes after them.", "values": {"net_doping_per_cm3": [1e+18, 1e+19, 1e+20, 1e+21], "seebeck_coefficient_microvolt_per_K": {"300 K": [783, 584, 386, 185], "600 K": [815, 616, 418, 216], "900 K": [836, 638, 439, 238]}, "seebeck_coefficient_with_scattering_by_density_of_states_microvolt_per_K": {"300 K": [747, 548, 351, 161], "600 K": [827, 629, 431, 235], "900 K": [858, 660, 461, 263]}, "seebeck_coefficient_by_axis_microvolt_per_K": {"a": {"300 K": [786, 588, 389, 189], "600 K": [818, 620, 421, 219], "900 K": [837, 638, 440, 239]}, "c": {"300 K": [776, 578, 379, 177], "600 K": [808, 609, 410, 208], "900 K": [834, 636, 438, 238]}}, "conductivity_over_relaxation_time_1e18_per_ohm_m_s": {"300 K": [0.0013, 0.013, 0.13, 1.1], "600 K": [0.00069, 0.0069, 0.068, 0.63], "900 K": [0.00048, 0.0048, 0.048, 0.45]}, "conductivity_over_relaxation_time_by_axis_1e18_per_ohm_m_s": {"a": {"300 K": [0.0013, 0.013, 0.13, 1.1], "600 K": [0.0007, 0.007, 0.07, 0.64], "900 K": [0.00049, 0.0049, 0.049, 0.46]}, "c": {"300 K": [0.0013, 0.013, 0.13, 1.2], "600 K": [0.00067, 0.0067, 0.066, 0.6], "900 K": [0.00045, 0.0045, 0.045, 0.42]}}, "fermi_level_below_the_valence_band_top_eV": {"300 K": [-0.19, -0.13, -0.07, -0.01], "600 K": [-0.43, -0.31, -0.19, -0.07], "900 K": [-0.67, -0.49, -0.31, -0.13]}, "conductivity_mass_in_electron_masses": {"300 K": [22, 22, 22, 25], "600 K": [41, 41, 41, 45], "900 K": [59, 59, 59, 63]}, "seebeck_mass_in_electron_masses": {"300 K": [9.4, 9.4, 9.3, 8.4], "600 K": [6.0, 6.0, 6.0, 5.5], "900 K": [4.7, 4.7, 4.7, 4.4]}, "highest_power_factor_over_relaxation_time_1e10_W_per_m_K2_s": {"300 K": 4.0, "600 K": 2.9, "900 K": 2.5}, "doping_at_that_power_factor_per_cm3": {"300 K": 9e+20, "600 K": 1e+21, "900 K": 1e+21}, "seebeck_coefficient_at_that_power_factor_microvolt_per_K": {"300 K": 195, "600 K": 216, "900 K": 238}, "gap_of_these_bands_eV": 5.34}, "structure": {"cell": {"a": 8.623, "c": 8.869}, "sites": [["Na", "8g", 0.1543, 0.3015, 0.0677], ["Be", "2a", 0, 0, 0], ["Al", "2b", 0, 0, 0.5], ["Si", "8g", 0.0141, 0.2464, 0.7541], ["O", "8g", 0.0385, 0.8474, 0.8992], ["O", "8g", 0.0783, 0.1476, 0.6125], ["O", "8g", 0.1329, 0.6508, 0.6909], ["Cl", "2c", 0, 0.5, 0.25]], "relaxed_in": "r²SCAN", "starting_structure": "a measured one from the Crystallography Open Database"}, "ground_state": {"method": "r²SCAN", "program": "dft", "energy_above_hull_meV_per_atom": 0, "magnetic_order": "none"}, "notes_on_the_results": {"notes": ["The holes are so heavy that they may hop rather than move in bands, which the calculation assumes.", "The bands have a gap of 5.34 eV, against a gap of 5.34 eV without spin–orbit coupling.", "Within 0.3 eV of their top, the valence bands have maxima at the zone-boundary point k = (0, 0, 1) (one valley, shared by 2 bands) and at Γ (one valley, 0.14 eV lower). Here k is in the reciprocal axes of the conventional cell. Valleys with a barrier of under 15 meV between them count as one.", "The highest power factor is sought among the dopings of 10¹⁷ to 10²¹ per cm³ that give the coefficient the carriers' own sign, and leave the Fermi level within 0.5 eV of the gap. At 600 and 900 K it is still rising at one of those limits.", "The remaining notes are on the crystal's structure and ground state.", "Learned potentials relaxed some other structures of this formula and put them higher, and DFT didn't calculate them, so one may still be lower."]}, "run_times": {"this_property": ["r²SCAN+SOC single point with band energies, 3 runs (23 atoms, 3×3×3 k-mesh): from 17 s (bands at 20 k-points) to 50 s (bands at 64 k-points) on 16 vCPUs (AMD EPYC), summing to 88 s.", "BoltzTraP2, band interpolation and Boltzmann transport (23 atoms, 28 bands, 68 irreducible k-points): 9 s on 4 vCPUs (Intel Xeon).", "BoltzTraP2, band interpolation and search for valleys (23 atoms, 28 bands, 68 irreducible k-points): 2 s on 4 vCPUs (Intel Xeon).", "Together these used 24 vCPU-minutes."]}}